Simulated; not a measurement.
{"formula": "BaSr3F8", "space_group": "Pm-3m", "property": "point defect", "of": {"defect": "interstitial Ba"}, "method": {"name": "DD-RSH-CAM supercell at one k-point, with the atoms held where r²SCAN left them after a search in PBEsol, and corrected for its size", "program": "VASP 6.6.1, with our DFT code for the band gap and the permittivities, and pydefect 0.10.1 for the correction"}, "notes": ["Only its likeliest places were calculated, so a lower one may have been missed. Only the nearest neighbours are listed, so longer bonds may be left out.", "In our tests on seven alkali halides, DD-RSH-CAM's gap was within 0.45 eV of the measured one in five, and 0.8 and 1.3 eV too wide in the two fluorides. So this gap may be too wide, and levels may lie nearer one edge or both than is given.", "The remaining notes are on the crystal's structure and ground state.", "The gap of a halide in r²SCAN is typically 25 to 35% too narrow, by our tests."], "caution": "Some of these results are doubtful; see the notes after them.", "values": {"host_band_gap_eV": 12.48, "stable_charges": null, "transition_levels": null}, "structure": {"cell": {"a": 5.894}, "sites": [["Ba", "1a", 0, 0, 0], ["Sr", "3c", 0, 0.5, 0.5], ["F", "8g", 0.2574, 0.2574, 0.2574]], "relaxed_in": "r²SCAN", "starting_structure": "a calculated one from the Alexandria database"}, "ground_state": {"method": "r²SCAN", "program": "our DFT code", "energy_above_hull_meV_per_atom": 14, "magnetic_order": "none"}, "notes_on_the_results": {"notes": ["Charges from +2 to −4 were calculated, in a supercell of 48 atoms whose images lie 10.2 Å apart. There, at one mean-value k-point, away from Γ, VASP relaxed 17 defect structures with PBEsol, and then, with r²SCAN, the best at each charge that the defect held. A relaxation stops, often at its first step in the second functional, once it is predicted to gain under 4 meV more in the first or 8 meV in the second, and that gain is counted. One that runs out of steps may have up to 50 meV left. The size correction (after Kumagai and Oba) uses a static permittivity of 7.0.", "VASP then ran DD-RSH-CAM on seven of the defect's structures and on the perfect cell, with the atoms held. Those are the states that were stable in r²SCAN or might become so, and the hybrid hasn't tested any other charge. The valence-band top is the perfect cell's highest level, moved by r²SCAN's step from its k-point to the true top, and the gap of 12.5 eV is DD-RSH-CAM's by our DFT code. DD-RSH-CAM's share of exact exchange falls from 100% at short range to 46% at long range, which is the inverse of the crystal's electronic permittivity, and is half way between at 0.3 Å.", "The study in r²SCAN has these doubts. At a charge of 0 the search missed a lower structure, that of the next charge, so its energy and levels aren't settled. A charge more negative than 0 would be unusual for this defect, and isn't counted. Whether a charge more negative than 0 is stable isn't known, since that turns on an energy that this method can't give. The hybrid ran only on its structures, so a level beside a charge of 0 and −1 isn't settled here either.", "At a charge of −2 it was run only without spin, between two states that have spin. So a lower state there may have been missed, and the level that skips it isn't settled.", "As the Fermi level rises through the gap, the defect's charge seems to go from +2 to −1, then −3. (+2/−1) isn't settled, and came out 10.15 eV above the valence-band top and 2.34 eV below the conduction-band bottom. It takes more than one electron at once (negative U), and there the charge +1 lies 0.40 eV higher and 0 lies 0.86 eV higher. (−1/−3) isn't settled, and came out 11.77 eV above the valence-band top and 0.72 eV below the conduction-band bottom. It takes more than one electron at once (negative U), and there the charge −2 lies 0.20 eV higher.", "Counting from the valence-band top, the study from r²SCAN's energies, in HSE06's gap of 8.6 eV, has (+2/+1) at 7.17 eV; (+1/−1) at 7.22 eV. That puts (+2/+1) 1.45 eV and (+1/−1) 1.41 eV below HSE06's conduction-band bottom. Not all of that study's levels are settled.", "At a charge of +2, it has 8 F at 2.51 Å. At a charge of −1, with one unpaired electron and 45% of the atoms' spin on one Ba and two Sr, it has 8 F at 2.72 to 2.82 Å and 1 Sr at 3.22 Å, and 8 F atoms have moved 1.5 to 1.9 Å off their sites. At a charge of −3, with one unpaired electron and 43% of the atoms' spin on one Ba, it has 7 F at 2.73 to 2.96 Å and 3 Sr at 3.17 to 3.29 Å, and 6 F atoms have moved 1.8 to 2.3 Å off their sites.", "At a charge of −1 or −3 the defect has more electrons than its kind usually holds. The extra electrons may be trapped on the host's atoms beside it, and no run shows whether they would be lower if trapped far away."], "on_the_method": {"known_error": "This sort of defect wasn't checked systematically, but donors' levels deeper than 0.1 eV were 0.4 eV from measured ones on average, and anion vacancies' 0.2 eV."}}, "run_times": {"this_property": ["Our DFT code, r²SCAN DFPT permittivity and Born charges with their ground state (12 atoms, 54 k-points, further k-points of its own for the field's response): 18 s on 4 vCPUs (AMD EPYC).", "Our DFT code, RPA@r²SCAN dielectric matrix at one q-point with its ground state (12 atoms, 4 k-points, 854 empty bands, 150 eV screening cutoff): 18 s on 16 vCPUs (Intel Xeon).", "Our DFT code, DD-RSH-CAM single point (12 atoms, 32 k-points): 20 s on 16 vCPUs (Intel Xeon).", "Our DFT code, r²SCAN single point (12 atoms, 54 k-points): 6 s on 4 vCPUs (AMD EPYC).", "Our DFT code, HSE06 single point (12 atoms, 32 k-points): 12 s on 16 vCPUs (AMD EPYC).", "Our DFT code, r²SCAN single point with band energies (12 atoms, 5×5×5 k-mesh, bands at 4 k-points): 7 s on 4 vCPUs (AMD EPYC).", "Our DFT code, r²SCAN DFPT Γ-point phonons, permittivity and Born charges with their ground state (12 atoms, 54 k-points, further k-points of its own for the field's response): 15 s on 16 vCPUs (AMD EPYC).", "pydefect, finite-size charge corrections, 26 runs: 2 to 4 s each on 4 vCPUs (AMD EPYC), summing to 62 s.", "Its runs, timed or not, include those on the perfect crystal, and the semilocal search for the defect's structures."]}}